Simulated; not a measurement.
{"fragment": "Ir(EtCp)(CO)2", "formula": "IrC9H9O2", "covered_by": "NH*, 9 in the cell, or 5.6 a nm²", "abbreviations": {"EtCp": "ethylcyclopentadienyl, C7H9"}, "face": "Ir(111)", "about": "Part of a network of reactions for the thermal atomic layer deposition of Ir on itself. The slab was cut from the crystal at rev-vdW-DF2's lattice (a = 3.859 Å), and is 11.1 Å thick, with its lowest 67% of atoms held. In rev-vdW-DF2's tests of this slab with Cl, CO and an adatom, a finer k-mesh than the energies' moved an energy of adsorption by up to 0.02 eV (1.0%), a wider cell (where the site was the same) by 0.05 eV (2.3%), and more held layers by 0.06 eV (2.9%), where the percentages are of those energies' mean size.", "method": "Plane-wave PAW DFT in our DFT code. rev-vdW-DF2 made the structures and vibrations, from starts that learned potentials proposed, and r²SCAN+rVV10, optB88-vdW and RPBE are single points on those structures. optB88-vdW is close kin to rev-vdW-DF2, so their agreement shows little. RPBE has no dispersion, so it binds large fragments too weakly, to the slab and to each other. A star marks what is adsorbed. Energies are electronic, with no zero-point energy unless they say so. PET-MAD ran with D3 dispersion. The slab is Ir150, with its lowest 100 atoms held, in a cell of 1.61 nm² by 32.5 Å, with a dipole correction. Its k-mesh is 2×2 shifted for structures and 3×3 shifted for energies, which are extrapolated from a Gaussian smearing of 0.2 eV. Each energy had a search for lower electronic states. rev-vdW-DF2's also tested for a magnet, and the other methods have spin only where it found one. In a bond or a structure the slab's atoms are marked (s) and the layer's (l), and z is from the slab's highest atom under the layer alone. Atoms count as bonded within 1.22 times the sum of their covalent radii plus 0.1 Å, and hollows of different stacking aren't told apart. Wavenumbers are with the slab held still, so by the reduced mass the stretch of a bond to one of its atoms is too low, by up to about half where that atom is much the lighter. The layer is held still too, so the stretch of a heavy atom's bond to one of its light atoms can be several times too low. The layer's copies are spectators, and whatever the equation names is added to them. Every structure has that same count, which stay whole on the slab but are arranged anew, and its energy is taken against the layer alone, as its own search arranged it, which needn't be the lowest way. What is added can squeeze the spectators into the rest of a small cell, which can cost more than on a wide face at this coverage. Only a metal atom that is added, bare or in a complex, may bond to spectators, and not if one of its ligands is their like. Any other bond to one counts as another species, and so as another step. Whether such a layer would form, or last at a process's temperature, isn't tested here.", "the_layer_alone_in_rev-vdW-DF2": {"copies_by_their_bonds": {"N to 3 Ir": 9}}, "known_errors": ["Against 9 binding energies of H, O and small molecules on Ru, Rh and Ir, derived from measurements, the mean absolute error was 0.33 eV (29% of the mean size) in rev-vdW-DF2, 0.49 (43%) in r²SCAN+rVV10, 0.33 (29%) in optB88-vdW and 0.29 (25%) in RPBE. In rev-vdW-DF2, all of them were too strong. RPBE's error is mostly that of NH₃ and two alkanes, which it binds too weakly or not at all. In rev-vdW-DF2, 7 differences between them of over 0.2 eV (0.61 on average) were 25% off, and 100% had the right sign. So rev-vdW-DF2 missed our pass mark (0.2 eV and 25%, with differences under 50% off and 85% right in sign). Trends between faces are barely tested. No measured case had a halogen, a precursor or a large ligand, or was on Mo or a compound.", "In all 26 whole reactions that were checked against tabulated enthalpies (of metal halides, carbonyls and RuO₄), all four methods put the way from the gaseous precursor to the film too far uphill, by a mean 1.6 to 1.9 eV a molecule (47% to 57% of the mean size). Their spread doesn't show this error, and how it's shared among the steps is unknown.", "That check is of clean faces. Among spectators only two values were checked, water's binding among O on Ru and CO's barrier to burning among O on Rh (with 0.44 of a layer, against the measured 0.5), and the mean absolute error was 0.18 eV (20% of the mean size) in rev-vdW-DF2, 0.33 (37%) in r²SCAN+rVV10, 0.18 (21%) in optB88-vdW and 0.27 (30%) in RPBE. These are too few for a pass.", "A lower arrangement may exist. A fragment that is no step's reactant has seldom had such a start.", "Of 161 random states and tops on covered faces, a search twice as long from another seed found one lower by over 0.1 eV for 29 (18%), by 1.12 eV at most, and only a higher one for 25. It found one for 1 of the 2 that had none.", "In 14 random cases with no spin in the narrower cells, VASP's r²SCAN+rVV10 gave the saddles' heights over their two ends within 0.008 eV of this program's on average (1.0% of their mean size), and 0.04 eV at worst."], "search": "The learned potential PET-MAD relaxed 56 starts, and then 48 changes to the lowest. The starts brought the free molecule down onto the layer or into a hole in it, or took its poses from the clean face, so a lower form may lie behind a barrier. Another learned potential relaxed the lowest again. DFT relaxed 6 of the proposed structures.", "reaction": "Ir(EtCp)(CO)2(g) → Ir(EtCp)(CO)2*", "its_energy_eV": {"covered": {"rev-vdW-DF2": -2.64, "r²SCAN+rVV10": -3.3, "optB88-vdW": -2.63, "RPBE": 0.09, "range": "3.39 eV, 157% of their mean size (0.67 eV without RPBE)", "signs": "differ, but only by RPBE's"}, "clean": {"rev-vdW-DF2": -3.63, "r²SCAN+rVV10": -4.21, "optB88-vdW": -3.58, "RPBE": -1.08}}, "rise_from_the_clean_face_eV": {"rev-vdW-DF2": 0.99, "r²SCAN+rVV10": 0.91, "optB88-vdW": 0.95, "RPBE": 1.18, "range": "0.27 eV, 27% of their mean size (0.08 eV without RPBE)", "signs": "agree"}, "entrance": "PET-MAD pressed the molecule through the layer onto the slab and lifted it off in several ways, and DFT relaxed only the highest point of the lowest one or two, with the height of its centre held and springs that keep its bonds from stretching far, which can raise it. A point whose layer then moved by over 0.8 Å is passed over, so the easiest way in may be lower. It lay 2.0 Å from the slab, and at -0.48 eV against the free molecule in rev-vdW-DF2. So no clear barrier over the gas was seen, but the potential may hide one further in. The layer moved by up to 0.8 Å in that relaxation, so a point further in may lie higher.", "in_rev-vdW-DF2": {"bonded": "Ir to 3 Ir; C to 1 Ir (×5)", "bonded_on_the_clean_face": "Ir to 3 Ir; C to 1 Ir (×5)", "bonds_to_the_slab_Å": {"Ir1–Ir(s)": [2.59, 2.6, 2.82], "C9–Ir(s)": [2.27], "C10–Ir(s)": [2.18], "C12–Ir(s)": [2.14], "C14–Ir(s)": [2.15], "C20–Ir(s)": [1.98]}, "own_bonds_Å": {"C2–C6": 1.54, "C6–C9": 1.51, "C9–C10": 1.44, "C10–C12": 1.49, "C12–C14": 1.52, "Ir1–C16": 2.14, "C9–C16": 1.52, "C14–C16": 1.52, "Ir1–C18": 1.85, "C18–O19": 1.17, "Ir1–C20": 2.07, "C20–O21": 1.2}, "bader_charge_e": -0.54, "bader_charges_e": {"Ir1": 0.4, "C2": 0.03, "C6": 0.06, "C9": -0.05, "C10": -0.1, "C12": -0.09, "C14": -0.09, "C16": -0.11, "C18": 0.88, "O19": -1.15, "C20": 0.77, "O21": -1.13}, "work_function_eV": {"the_layer_alone": 3.59, "with_it": 3.89}, "wavenumbers_cm-1": "51 55 61 64 86 95 114 147 159 182 206 234 240 263 380 406 416 443 450 451 472 479 518 541 587 608 653 729 783 828 853 883 904 923 939 957 991 1011 1025 1036 1127 1173 1189 1210 1231 1280 1284 1348 1361 1432 1444 1455 1726 1912 2892 2918 2936 2938 2961 2997 3003 3011 3012", "to_the_nearest_spectators_Å": ["H8–H(l) 2.33", "O21–H(l) 2.47", "O19–H(l) 2.83"], "structure_Å": "Ir1 0.00 0.00 1.93; C2 -0.44 3.62 4.50; H3 0.44 4.21 4.78; H4 -0.33 2.61 4.91; H5 -1.32 4.08 4.98; C6 -0.64 3.59 2.97; H7 -0.88 4.60 2.61; H8 -1.49 2.94 2.72; C9 0.59 3.09 2.25; C10 1.72 3.95 1.99; H11 1.73 5.00 2.30; C12 2.97 3.16 1.85; H13 3.82 3.46 2.50; C14 2.51 1.71 1.93; H15 3.22 1.01 2.38; C16 1.13 1.71 2.56; H17 1.20 1.61 3.66; C18 0.72 -1.12 3.22; O19 1.25 -1.91 3.90; C20 -1.90 -0.81 2.02; O21 -2.64 -0.95 2.95; Ir(s) -1.83 -1.06 0.06; Ir(s) 0.86 -1.09 -0.26; Ir(s) -0.56 1.31 -0.25; Ir(s) 0.78 3.63 0.05; Ir(s) 3.51 3.58 -0.17; Ir(s) 2.24 1.23 -0.14; H(l) -3.22 4.39 2.12; H(l) -4.46 0.50 2.12; H(l) 0.96 -4.13 2.18"}, "doubts": ["Some of these results are doubtful; see the notes after them."], "notes_on_the_results": {"doubts": ["Ir(EtCp)(CO)2* has a ring that lies on the surface, and holds its Ir by only one carbon, so it's well on the way to splitting.", "Ir(EtCp)(CO)2* on the clean face has a ring that lies on the slab, and holds its Ir by only one carbon, so it's well on the way to splitting."]}, "run_times": ["a search for a fragment's layers with the learned potential PET-MAD (200 atoms): 5,851 s on 16 vCPUs (AMD EPYC).", "anneals by molecular dynamics, and relaxations with a learned potential, and not DFT (168 atoms): 184 s on one shared H100.", "relaxations with a learned potential, and not DFT, 2 runs (168 to 189 atoms): 2 s each on one shared H100.", "rev-vdW-DF2 relaxation of a slab in our DFT code, 11 runs (168 to 189 atoms): 218 to 2,049 s each on 16 vCPUs (AMD EPYC, Intel Xeon).", "a run of our DFT code that needed more memory, 5 runs (168 to 189 atoms): 291 to 456 s each on 16 vCPUs (AMD EPYC, Intel Xeon).", "rev-vdW-DF2 single point on a slab in our DFT code, with a search for lower electronic states, 4 runs (168 to 189 atoms): 931 to 1,258 s each on 32 vCPUs (AMD EPYC).", "a search for a fragment's poses with the learned potential PET-MAD (171 atoms): 3,372 s on 16 vCPUs (AMD EPYC).", "a search for a fragment's poses among spectators with the learned potential PET-MAD (189 atoms): 2,119 s on 16 vCPUs (AMD EPYC).", "r²SCAN+rVV10 single point on a slab in our DFT code, with a search for lower electronic states, 4 runs (168 to 189 atoms): 865 to 2,584 s each on 16 vCPUs (AMD EPYC, Intel Xeon).", "optB88-vdW single point on a slab in our DFT code, with a search for lower electronic states, 4 runs (168 to 189 atoms): 285 to 661 s each on 16 vCPUs (AMD EPYC, Intel Xeon).", "RPBE single point on a slab in our DFT code, with a search for lower electronic states, 4 runs (168 to 189 atoms): 239 to 1,121 s each on 16 vCPUs (AMD EPYC, Intel Xeon).", "rev-vdW-DF2 single point on a slab in our DFT code, with a search for lower electronic states, 2 runs (168 atoms): 105 to 155 s each on 16 vCPUs (AMD EPYC).", "rev-vdW-DF2 force constants of an adsorbate by finite differences in our DFT code, 4 runs (189 atoms): 2,406 to 5,475 s each on 16 vCPUs (AMD EPYC, Intel Xeon).", "rev-vdW-DF2 relaxation with a molecule's height held in our DFT code, with the learned potential PET-MAD choosing the steps, 2 runs (189 atoms): 1,500 to 1,527 s each on 16 vCPUs (AMD EPYC, Intel Xeon).", "a run of our DFT code that needed more memory (189 atoms): 1,197 s on 32 vCPUs (AMD EPYC).", "rev-vdW-DF2 single point on a slab in our DFT code, with a search for lower electronic states (189 atoms): 1,477 s on 60 vCPUs (AMD EPYC)."]}